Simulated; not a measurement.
{"formula": "Ba2Ir3PtSb4", "space_group": "P-4m2", "property": "relaxed structure and formation energy", "method": {"name": "r²SCAN", "program": "our DFT code", "known_error": "On compounds other than oxides and halides in our tests, it missed measured formation enthalpies by 0.06 eV per atom and volumes by 1.6% on average. Its competing phases and elements may have used any of our builds. Put on one zero, their energies agreed within 0.13 meV per atom in nine of ten, but about one magnetic run in fifty ended in another state."}, "notes": ["A learned potential took the relaxation's first steps, and DFT finished it. No distortion of lower symmetry was looked for, except any that an order of spins or orbitals brings, so the crystal may be unstable against one.", "The values with spin–orbit coupling rest on a further run, with no atom moved. All the others leave it out. In our tests on six compounds, our DFT code and VASP differed by 0.01 eV per atom on average in the coupling's effect on the formation energy.", "The hull is built from a list of measured and predicted phases of these elements, in the same method. Most of those were relaxed by a learned potential and then loosely by DFT, which in a few left the potential's cell as it was.", "In our tests the cohesive energies of 22 transition metals missed by 0.4 eV per atom on average, and a compound carries its elements' errors in proportion.", "The states at the Fermi level are averaged over about 0.1 eV.", "A label such as Ir1 counts that element's sites, in the structure's order.", "The formation energy is relative to bcc Ba, fcc Ir, fcc Pt and rhombohedral Sb.", "Our list of phases has no other structure of this formula, so none was compared."], "structure": {"cell": {"a": 4.746, "c": 10.415}, "sites": [["Ba", "2g", 0, 0.5, 0.2502], ["Ir", "1a", 0, 0, 0], ["Ir", "2g", 0, 0.5, 0.6168], ["Pt", "1b", 0.5, 0.5, 0], ["Sb", "1c", 0.5, 0.5, 0.5], ["Sb", "1d", 0, 0, 0.5], ["Sb", "2g", 0, 0.5, 0.8741]], "relaxed_in": "r²SCAN", "before_relaxation": {"source": "a calculated one from the Alexandria database", "space_group": "P-4m2", "cell": {"a": 4.757, "c": 10.562}, "sites": [["Ba", "2g", 0, 0.5, 0.2496], ["Ir", "1a", 0, 0, 0], ["Ir", "2g", 0, 0.5, 0.6187], ["Pt", "1b", 0.5, 0.5, 0], ["Sb", "1c", 0.5, 0.5, 0.5], ["Sb", "1d", 0, 0, 0.5], ["Sb", "2g", 0, 0.5, 0.8736]]}}, "values": {"formation_energy_eV_per_atom": -0.65, "energy_above_hull_meV_per_atom": 58, "cohesive_energy_eV_per_atom": 4.78, "band_gap_eV": 0.0, "states_at_fermi_level_per_eV_per_atom": 0.51, "unenhanced_sommerfeld_coefficient_mJ_per_K2_per_mol_of_atoms": 1.21, "density_g_per_cm3": 10.86, "volume_Å3_per_atom": 23.46, "magnetic_order": "none", "formation_energy_with_spin_orbit_eV_per_atom": -0.628, "band_gap_with_spin_orbit_eV": 0.0, "states_at_fermi_level_with_spin_orbit_per_eV_per_atom": 0.53, "dimensions_of_bonding": 3, "is_polar": false, "nearest_neighbours_Å": {"Ir–Sb": 2.67, "Pt–Sb": 2.71, "Ba–Sb": 3.52}, "neighbours": {"Ba": "8 Sb (4 at 3.52 and 4 at 3.60 Å), 7 Ir (2 at 3.52, 4 at 3.63 and 1 at 3.82 Å) and 2 Pt at 3.52 Å [1 more Sb at 3.92 Å]", "Ir1": "4 Sb at 2.71 Å, 4 Pt at 3.36 Å and 4 Ba at 3.52 Å", "Ir2": "5 Sb (4 at 2.67 and 1 at 2.68 Å) and 5 Ba (4 at 3.63 and 1 at 3.82 Å)", "Pt": "4 Sb at 2.71 Å, 4 Ir at 3.36 Å and 4 Ba at 3.52 Å", "Sb1 and Sb2": "4 Ir at 2.67 Å, 4 Sb at 3.36 Å and 4 Ba at 3.52 Å", "Sb3": "3 Ir (1 at 2.68 and 2 at 2.71 Å), 2 Pt at 2.71 Å and 4 Ba at 3.60 Å [1 more Ba at 3.92 Å]"}, "lowest_mixture_of_other_formulas": [{"formula": "IrSb2", "space_group": "P2_1/c", "share_of_atoms": 0.33, "formation_energy_eV_per_atom": -0.434, "structure_is_from": "the Materials Project"}, {"formula": "BaPtSb", "space_group": "P-6m2", "share_of_atoms": 0.3, "formation_energy_eV_per_atom": -1.094, "structure_is_from": "the Materials Project"}, {"formula": "Ir", "share_of_atoms": 0.19}, {"formula": "Ba5Sb4", "space_group": "Cmce", "share_of_atoms": 0.18, "formation_energy_eV_per_atom": -1.313, "structure_is_from": "the Materials Project"}], "energy_above_that_mixture_meV_per_atom": 58}, "notes_on_the_results": {"notes": ["No lower state came from starting with parallel or opposed spins."]}, "run_times": {"relaxation_and_ground_state": ["The learned potential PET-MAD, first guess at the structure, which DFT may not use (10 atoms): 9 s on 4 vCPUs (Intel Xeon).", "Our DFT code, r²SCAN single point, 6 runs (10 atoms): from 14 s (144 k-points, light settings) to 46 s (144 k-points, spin-polarised, light settings) on 4 vCPUs (Intel Xeon), summing to 3.4 min.", "Our DFT code, r²SCAN single point, 3 runs (20 atoms, 72 k-points, spin-polarised, light settings): 23 to 32 s each on 16 vCPUs (Intel Xeon), summing to 86 s.", "Our DFT code, r²SCAN relaxation (10 atoms, 192 k-points, 5 steps): 10 s on 16 vCPUs (AMD EPYC).", "Our DFT code, r²SCAN single point with band energies (10 atoms, 196 k-points, bands at 121 k-points): 27 s on 16 vCPUs (Intel Xeon).", "Our DFT code, r²SCAN single point with density of states (10 atoms, 72 k-points, 576-point k-mesh for the density of states): 57 s on 4 vCPUs (Intel Xeon).", "Our DFT code, r²SCAN+SOC single point with density of states (10 atoms, 72 k-points, 576-point k-mesh for the density of states): 49 s on 16 vCPUs (Intel Xeon).", "Together these used 64 vCPU-minutes."]}}